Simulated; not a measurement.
{"molecule": "IrCp(CO)(py)", "what": "The cross section and rate for the ionisation of carbonyl(cyclopentadienyl)(pyridine)iridium by electrons, with its polarisability, in the gas", "formula": "C11H10IrNO", "ligands": {"Cp": "cyclopentadienyl", "CO": "carbonyl", "py": "pyridine"}, "about": "Each species is calculated as one molecule in vacuum, in its lowest form found. Molecules are chosen to fill series, and some have never been made.", "series": ["The ions of MCp(CO)(py), in the gas", "The ions of IrCp(CO)L (L neutral), in the gas"], "method": {"structure": "The lowest form found of the neutral, a singlet, from starts that the learned potential OrbMol-v2 proposed. It was relaxed in ωB97X-D3(BJ), in PySCF.", "cross_section": "The binary-encounter-Bethe (BEB) model of Kim and Rudd (Phys. Rev. A 50, 3954), a formula with no fitted constant, on the binding and kinetic energies of Hartree–Fock orbitals from PySCF 2.15.1. Those are in def2-TZVP. The level with the largest share (95%) of the orbital that ωB97X-D3(BJ)'s ion lacks is moved to ωB97M-V's vertical ionisation energy, as is any that lies above that, and the others keep Hartree–Fock's energies, which are often too deep. The rates depend strongly on those levels, so they're rougher than the peak. It's the total over all the ions that a collision gives, but leaves out excitation followed by autoionisation. Orbitals of like energies are listed together. Atoms beyond Ne have that basis uncontracted, and SBKJC core potentials, after Huo and Kim (Chem. Phys. Lett. 319, 576). Ionisation from those cores is left out.", "on_G₀W₀'s_levels": "The same sum, on ωB97X-D3(BJ)'s orbitals in that basis, with their binding energies from PySCF's G₀W₀ (density-fitted, by analytic continuation), and with no level moved. Each estimates a band of the photoelectron spectrum, without spin–orbit coupling, though beyond about 20 eV a real band often breaks up into satellites. Levels that DFT puts deeper than 40 eV only keep DFT's energies, and are marked so. A level's make-up is Löwdin's, in the free atoms' orbitals.", "dipole_and_polarisability": "ωB97M-V without its VV10 term, in PySCF, with all electrons in x2c-TZVPPall and diffuse functions. The polarisability is the electronic part alone, from the dipole in small static fields."}, "checks_against_measurements": ["On 1 measured peak cross section of a transition metal's compound, BEB on Hartree–Fock's levels is off by 0.30 Å² (2.0%), but that is too few to judge. BEB on G₀W₀'s levels is off by 9.7%.", "The rates, and the cross sections away from the peak, aren't checked.", "On 23 measured first photoelectron bands of transition metals' compounds (mostly closed shells), G₀W₀ is off by a mean of 0.25 eV (2.6%) and at most 0.7 eV, which passes the limit of 5% that was set beforehand. Their deeper levels aren't checked.", "On 16 measured polarisabilities (of hydrides, halides, three metallocenes and OsO4), ωB97M-V is off by a mean of 0.31 Å³ (3.6%), which passes the limit of 6% that was set beforehand, as do its trends. It had no case like this one, so this counts as unchecked."], "vertical_ionisation_energy_eV": {"ωB97M-V": 6.0, "PBE0-D3(BJ)": 6.01, "r²SCAN-D4": 6.02, "B2GP-PLYP-D3(BJ)": 6.11}, "Hartree–Fock_orbitals_[binding_eV,kinetic_eV,electrons]": [[6.3, 41.0, 2, "moved to the ionisation energy"], [8.5, 50.8, 2], [9.4, 52.5, 2], [9.6, 34.5, 2], [9.9, 53.5, 2], [10.2, 29.0, 2], [10.8, 43.1, 2], [11.8, 34.2, 2], [13.6, 41.8, 2], [14.3, 36.1, 6], [14.9, 38.4, 2], [15.2, 34.8, 4], [15.4, 45.9, 2], [15.9, 48.9, 2], [16.1, 34.6, 2], [16.9, 43.8, 2], [17.0, 33.4, 2], [17.4, 46.2, 2], [18.4, 35.4, 2], [18.9, 42.1, 2], [19.3, 27.7, 2], [20.1, 35.9, 4], [20.3, 41.9, 2], [20.8, 47.3, 2], [24.2, 42.3, 4], [26.2, 41.1, 4], [28.9, 43.9, 2], [30.4, 44.3, 2], [31.9, 37.9, 2], [35.4, 49.6, 2], [38.8, 76.2, 2], [65.3, 59.9, 6], [112.7, 45.6, 2], [306.6, 435.9, 22], [425.4, 602.0, 2], [559.9, 794.4, 2]], "BEB_cross_section_Å²": {"8 eV": 0.751, "10 eV": 1.78, "12 eV": 3.68, "15 eV": 6.73, "20 eV": 12.7, "30 eV": 22.2, "50 eV": 30.3, "70 eV": 32.2, "100 eV": 31.5, "200 eV": 25.3, "500 eV": 15.0, "1000 eV": 9.14}, "its_peak": {"eV": 76, "Å²": 32.2}, "BEB_rate_coefficient_for_Maxwellian_electrons_m³_per_s": {"kT = 2 eV": {"value": 2.4e-15, "with_the_methods'_highest_and_lowest_ionisation_energies": [2.3e-15, 2.4e-15]}, "kT = 3 eV": {"value": 1.2e-14, "with_the_methods'_highest_and_lowest_ionisation_energies": [1.2e-14, 1.2e-14]}, "kT = 5 eV": {"value": 5.5e-14, "with_the_methods'_highest_and_lowest_ionisation_energies": [5.4e-14, 5.5e-14]}, "kT = 10 eV": {"value": 2.4e-13, "with_the_methods'_highest_and_lowest_ionisation_energies": [2.4e-13, 2.4e-13]}}, "on_G₀W₀'s_levels": {"G₀W₀_levels_[binding_eV,kinetic_eV,electrons,make-up]": [[5.9, 45.2, 2, "53% C 2p, 36% Ir 5d"], [6.9, 50.0, 2, "77% Ir 5d"], [7.8, 54.1, 2, "79% Ir 5d"], [8.4, 55.3, 2, "71% Ir 5d"], [9.2, 36.3, 2, "78% C 2p"], [9.7, 41.8, 2, "57% C 2p, 36% Ir 5d"], [10.2, 31.0, 2, "97% C 2p"], [11.3, 35.0, 2, "65% C 2p, 23% N 2p"], [12.2, 44.4, 2, "48% C 2p, 26% N 2p"], [12.9, 37.2, 6, "75% C 2p"], [13.6, 37.4, 6, "64% C 2p, 21% H 1s"], [13.8, 47.8, 4, "48% O 2p, 38% C 2p"], [14.6, 34.7, 2, "52% C 2p, 32% N 2p"], [14.7, 50.2, 2, "31% C 2p, 28% O 2p"], [15.2, 41.0, 2, "43% C 2p, 21% N 2p"], [15.4, 34.0, 2, "70% C 2p, 24% H 1s"], [16.7, 36.3, 2, "39% C 2p, 38% H 1s"], [16.8, 42.6, 2, "74% C 2p"], [17.3, 34.1, 2, "46% C 2p, 23% H 1s"], [17.6, 43.2, 4, "36% C 2p, 26% C 2s"], [17.7, 37.0, 2, "47% C 2p, 25% C 2s"], [18.4, 29.7, 2, "49% C 2p, 21% H 1s"], [21.1, 43.1, 4, "42% C 2p, 29% C 2s"], [22.3, 41.9, 4, "55% C 2s, 29% C 2p"], [24.8, 44.9, 2, "59% C 2s"], [25.9, 45.4, 2, "55% C 2s, 26% C 2p"], [26.8, 38.4, 2, "62% C 2s, 25% C 2p"], [29.8, 50.4, 2, "39% N 2s, 32% C 2s"], [32.4, 77.4, 2, "58% O 2s"], [58.2, 60.6, 4, "98% Ir 5p", "DFT's"], [59.1, 60.0, 2, "97% Ir 5p", "DFT's"], [101.7, 46.7, 2, "96% Ir 5s", "DFT's"], [280.5, 435.4, 22, "99% C 1s", "DFT's"], [394.2, 601.4, 2, "100% N 1s", "DFT's"], [523.3, 793.7, 2, "100% O 1s", "DFT's"]], "BEB_cross_section_Å²": {"8 eV": 1.04, "10 eV": 2.86, "12 eV": 5.21, "15 eV": 9.36, "20 eV": 17.0, "30 eV": 28.0, "50 eV": 36.6, "70 eV": 38.3, "100 eV": 37.0, "200 eV": 29.3, "500 eV": 17.2, "1000 eV": 10.4}, "its_peak": {"eV": 72, "Å²": 38.3}, "BEB_rate_coefficient_for_Maxwellian_electrons_m³_per_s": {"kT = 2 eV": 3.5e-15, "kT = 3 eV": 1.7e-14, "kT = 5 eV": 7.4e-14, "kT = 10 eV": 3.1e-13}, "agreement": "Its first level, at 5.90 eV, is 2% below ωB97M-V's vertical ionisation energy without its spin–orbit shift. Its peak is 19% above that on Hartree–Fock's levels, and its rate at kT = 3 eV is 40% above theirs."}, "in_ωB97M-V": {"dipole_moment_D": 5.53, "mean_polarisability_Å³": 26.1}, "atoms_in_ωB97X-D3(BJ)_Å": "Ir 0.000 0.000 0.000; C 0.558 2.029 0.938; C -0.852 1.879 0.731; C -1.331 0.815 1.588; C -0.218 0.276 2.287; C 0.947 0.982 1.823; H 1.210 2.770 0.481; H -1.478 2.519 0.111; H -2.370 0.509 1.697; H -0.242 -0.519 3.031; H 1.970 0.786 2.148; C -0.911 -0.487 -1.504; O -1.468 -0.812 -2.471; C 2.050 -1.432 -1.692; C 3.085 -2.310 -1.998; C 3.582 -3.149 -1.004; C 3.007 -3.081 0.264; C 1.963 -2.192 0.486; N 1.491 -1.371 -0.471; H 1.645 -0.743 -2.433; H 3.495 -2.319 -3.010; H 4.399 -3.845 -1.213; H 3.350 -3.719 1.082; H 1.463 -2.122 1.453", "run_times": ["ωB97X-D3(BJ) relaxations of a neutral species, with its vibrations, and its single points in four functionals and with spin–orbit coupling, and its ions at that structure, its Hartree–Fock orbitals and its dipole in small fields, in PySCF (24 atoms): 2,626 s on 16 vCPUs (Intel Xeon).", "ωB97X-D3(BJ) single points of a neutral and its cation, with the neutral's Hartree–Fock orbitals and G0W0 levels, in PySCF (24 atoms): 366 s on 16 vCPUs (Intel Xeon)."]}